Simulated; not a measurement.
{"formula": "K2B12H12", "space_group": "Fm-3", "property": "Seebeck coefficient against doping and temperature", "of": {"carriers": "holes"}, "method": {"name": "Boltzmann equation at a constant relaxation time, on r²SCAN's bands with spin–orbit coupling", "program": "The DFT code and BoltzTraP2 26.3.1", "known_error": "In our only tests with gaps over 1 eV in r²SCAN, on three oxides and TiCoSb, whose gaps reach 2.2 eV, it fell short of all 14 measured coefficients, typically by a third."}, "notes": ["BoltzTraP2 interpolated the bands from 34 k-points that symmetry leaves distinct, and misses further points near the edges by about 8 meV.", "Each mass is that of one parabolic band with as many holes and the same conductivity or Seebeck coefficient.", "While one sign of carrier conducts, the coefficient depends on how the relaxation time changes with energy, and not on its length. The second set of values has scattering in proportion to the density of states, which in doped crystals missed measurements by more, nearly always falling short, and sometimes had the wrong sign.", "Doping only moves the Fermi level in the static crystal's bands, which is crude at 10²¹ per cm³. Phonon drag and polarons are left out, and whether the crystal can be so doped or so heated isn't calculated.", "The remaining notes are on the crystal's structure and ground state.", "The gap in r²SCAN is typically 20 to 30% too narrow, by our tests."], "caution": "Some of these results are doubtful; see the notes after them.", "structure": {"cell": {"a": 10.551}, "sites": [["K", "8c", 0.25, 0.25, 0.25], ["B", "48h", 0, 0.0837, 0.1363], ["H", "48h", 0, 0.1414, 0.2339]], "relaxed_in": "r²SCAN", "starting_structure": "a measured one from the Crystallography Open Database"}, "values": {"net_doping_per_cm3": [1e+18, 1e+19, 1e+20, 1e+21], "seebeck_coefficient_microvolt_per_K": {"300 K": [836, 638, 440, 246], "600 K": [916, 718, 520, 323], "900 K": [960, 762, 563, 366]}, "seebeck_coefficient_with_scattering_by_density_of_states_microvolt_per_K": {"300 K": [806, 608, 411, 222], "600 K": [920, 722, 524, 329], "900 K": [984, 785, 587, 390]}, "conductivity_over_relaxation_time_1e18_per_ohm_m_s": {"300 K": [0.0015, 0.015, 0.15, 1.4], "600 K": [0.0011, 0.011, 0.11, 1.1], "900 K": [0.001, 0.01, 0.1, 1.0]}, "fermi_level_below_the_valence_band_top_eV": {"300 K": [-0.2, -0.14, -0.08, -0.02], "600 K": [-0.45, -0.33, -0.21, -0.09], "900 K": [-0.71, -0.53, -0.35, -0.17]}, "conductivity_mass_in_electron_masses": {"300 K": [19, 19, 19, 21], "600 K": [25, 25, 25, 26], "900 K": [27, 27, 27, 27]}, "seebeck_mass_in_electron_masses": {"300 K": [14, 14, 14, 14], "600 K": [13, 13, 13, 13], "900 K": [12, 12, 12, 12]}, "highest_power_factor_over_relaxation_time_1e10_W_per_m_K2_s": {"300 K": 8.3, "600 K": 11, "900 K": 14}, "doping_at_that_power_factor_per_cm3": {"300 K": 1e+21, "600 K": 1e+21, "900 K": 1e+21}, "seebeck_coefficient_at_that_power_factor_microvolt_per_K": {"300 K": 246, "600 K": 323, "900 K": 366}, "gap_of_these_bands_eV": 6.12}, "ground_state": {"method": "r²SCAN", "program": "dft", "energy_above_hull_meV_per_atom": 0, "magnetic_order": "none"}, "notes_on_the_results": {"notes": ["The holes are so heavy that they may hop rather than move in bands, which the calculation assumes.", "The bands have a gap of 6.12 eV, against a gap of 6.12 eV without spin–orbit coupling.", "Within 0.3 eV of their top, the valence bands have maxima at X (3 valleys), at L (4 valleys, 0.04 eV lower), at a point near k = (0.69, 0, 0.39) (12 valleys, 0.08 eV lower), at a point near k = (1, 0, 0.33) (one valley, 0.14 eV lower) and further off at other points. Here k is in the reciprocal axes of the conventional cell. Valleys with a barrier of under 15 meV between them count as one.", "The highest power factor is sought among the dopings of 10¹⁷ to 10²¹ per cm³ that give the coefficient the carriers' own sign, and leave the Fermi level within 0.5 eV of the gap. At 300, 600 and 900 K it is still rising at one of those limits."]}, "run_times": {"this_property": ["r²SCAN+SOC single point with band energies, 3 runs (26 atoms, 3×3×3 k-mesh): from 7 s (bands at 7 k-points) to 14 s (bands at 52 k-points) on 16 vCPUs (AMD EPYC), summing to 29 s.", "BoltzTraP2, band interpolation and Boltzmann transport (26 atoms, 12 bands, 34 irreducible k-points): 4 s on 4 vCPUs (AMD EPYC).", "BoltzTraP2, band interpolation and search for valleys (26 atoms, 12 bands, 34 irreducible k-points): 2 s on 4 vCPUs (AMD EPYC).", "Together these used 8.1 vCPU-minutes."]}}